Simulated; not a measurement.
{"formula": "MgFe4P12O36", "space_group": "P1", "property": "Bader charges", "method": {"name": "r²SCAN+U (U = 2.5 eV on Fe), with Bader's analysis of the density", "program": "our DFT code", "known_error": "In our tests on over 100 crystals, our DFT code's and VASP's mean charges of an element differed by 0.01 e in the median, and by about 0.3 e at most, in perchlorates, where our DFT code's match a calculation with all the electrons."}, "notes": ["Sites are numbered by element in the order of the structure's list, and are given only where an element's atoms differ by 0.05 e or more.", "A Bader charge is not an oxidation state: in a salt it's usually smaller, and in an alloy it also counts how the atoms share the space.", "Our own script averages the atoms' charges, and gives any maximum of the density on a bond between two like atoms of a non-metal or metalloid to those atoms.", "Electrons between the atoms, as in an electride, count as an atom's unless the density has a maximum there.", "The remaining notes are on the crystal's structure and ground state.", "r²SCAN+U can choose the wrong magnetic order, or give one to a crystal that really has none."], "caution": "The crystal's structure or ground state is in some doubt; see the notes after the results.", "values": {"mean_charges_e": {"Mg": 1.78, "Fe": 1.87, "P": 3.89, "O": -1.55}, "charges_of_unlike_sites_e": {"Fe1": 1.74, "Fe2": 2.12, "Fe3": 1.81, "Fe4": 1.79, "O1": -1.58, "O2": -1.57, "O3": -1.6, "O4": -1.59, "O5": -1.52, "O6": -1.53, "O7": -1.6, "O8": -1.52, "O9": -1.58, "O10": -1.52, "O11": -1.5, "O12": -1.6, "O13": -1.6, "O14": -1.49, "O15": -1.49, "O16": -1.52, "O17": -1.51, "O18": -1.6, "O19": -1.52, "O20": -1.49, "O21": -1.6, "O22": -1.6, "O23": -1.51, "O24": -1.53, "O25": -1.49, "O26": -1.6, "O27": -1.52, "O28": -1.58, "O29": -1.52, "O30": -1.6, "O31": -1.61, "O32": -1.51, "O33": -1.52, "O34": -1.58, "O35": -1.58, "O36": -1.6}, "mean_basin_volumes_Å3": {"Mg": 4.7, "Fe": 8.5, "P": 2.8, "O": 15.3}}, "structure": {"cell": {"a": 8.446, "b": 8.535, "c": 8.649, "alpha": 91.36, "beta": 90.59, "gamma": 90.59}, "sites": [["Mg", "1a", -0.0034, 0.0041, 0.0037], ["Fe", "1a", 0.2284, 0.021, 0.7304], ["Fe", "1a", 0.4774, 0.5108, 0.5371], ["Fe", "1a", 0.7063, 0.244, 0.0459], ["Fe", "1a", 0.9734, 0.7207, 0.2418], ["P", "1a", 0.0352, 0.3476, 0.193], ["P", "1a", 0.0529, 0.69, 0.8256], ["P", "1a", 0.1445, 0.0698, 0.338], ["P", "1a", 0.1662, 0.3896, 0.7099], ["P", "1a", 0.3137, 0.5485, 0.1956], ["P", "1a", 0.3769, 0.0565, 0.0848], ["P", "1a", 0.5341, 0.8838, 0.5816], ["P", "1a", 0.5489, 0.5671, 0.9372], ["P", "1a", 0.6474, 0.1734, 0.4441], ["P", "1a", 0.661, 0.8584, 0.077], ["P", "1a", 0.8134, 0.6909, 0.5746], ["P", "1a", 0.8772, 0.1975, 0.7093], ["O", "1a", 0.004, 0.7539, 0.982], ["O", "1a", 0.0383, 0.9663, 0.2372], ["O", "1a", 0.0736, 0.2427, 0.3386], ["O", "1a", 0.1247, 0.5188, 0.8426], ["O", "1a", 0.161, 0.7908, 0.7369], ["O", "1a", 0.1784, 0.0301, 0.499], ["O", "1a", 0.2068, 0.3995, 0.1395], ["O", "1a", 0.2083, 0.6799, 0.241], ["O", "1a", 0.2405, 0.0041, 0.9826], ["O", "1a", 0.2467, 0.256, 0.7826], ["O", "1a", 0.2448, 0.4674, 0.5773], ["O", "1a", 0.309, 0.0948, 0.2519], ["O", "1a", 0.3916, 0.5917, 0.0358], ["O", "1a", 0.4353, 0.4947, 0.3078], ["O", "1a", 0.4488, 0.7435, 0.5148], ["O", "1a", 0.4627, 0.971, 0.714], ["O", "1a", 0.4742, 0.1895, 0.0327], ["O", "1a", 0.4881, 0.9124, 0.1251], ["O", "1a", 0.5009, 0.5295, 0.7749], ["O", "1a", 0.5386, 0.2846, 0.5246], ["O", "1a", 0.5694, 0.0014, 0.4445], ["O", "1a", 0.6204, 0.742, 0.9362], ["O", "1a", 0.6614, 0.4694, 0.0246], ["O", "1a", 0.6982, 0.2016, 0.2833], ["O", "1a", 0.7089, 0.5567, 0.5241], ["O", "1a", 0.7087, 0.8354, 0.6324], ["O", "1a", 0.7373, 0.7754, 0.2065], ["O", "1a", 0.7533, 0.9947, 0.0145], ["O", "1a", 0.752, 0.2569, 0.8129], ["O", "1a", 0.8051, 0.1456, 0.5458], ["O", "1a", 0.8928, 0.6469, 0.7348], ["O", "1a", 0.9376, 0.7455, 0.4683], ["O", "1a", 0.9392, 0.4833, 0.2411], ["O", "1a", 0.9663, 0.2403, 0.0674], ["O", "1a", 0.9767, 0.0665, 0.7722], ["O", "1a", 0.9925, 0.3353, 0.6541]], "relaxed_in": "r²SCAN+U (U = 2.5 eV on Fe)", "starting_structure": "a calculated one from the Materials Project"}, "ground_state": {"method": "r²SCAN+U", "program": "our DFT code", "energy_above_hull_meV_per_atom": 24, "magnetic_order": "ferrimagnetic", "kind_of_order_is_decided_in_this_method": false}, "notes_on_the_results": {"notes": ["The remaining notes are on the crystal's structure and ground state.", "The magnetic order is undecided, since the lowest states are too close to rank with confidence.", "The ground state's Fermi level lies less than 0.1 eV above a gap of about 2.0 eV, with 2 electrons between them for every 53 atoms, and less than 0.1 eV below a gap of about 0.7 eV, with 1 hole between them for every 53 atoms. A functional without exact exchange, or a high symmetry, can spread out a carrier that the real crystal traps.", "The crystal comes out as a metal with its U, which suits insulators: a U favours moments, and an order of charges or orbitals that would open a gap can be missed."]}, "run_times": {"this_property": ["Our DFT code, r²SCAN+U single point with Bader charges, with its SCF unconverged (53 atoms, 144 k-points, spin-polarised): 52 min on 16 vCPUs (AMD EPYC).", "Our DFT code, r²SCAN+U single point with Bader charges (53 atoms, 144 k-points, spin-polarised): 29 min on 32 vCPUs (Intel Xeon).", "Together these used 30 vCPU-hours."]}}